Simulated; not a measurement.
{"formula": "Sr2Cu2Ga", "space_group": "Immm", "property": "orbital make-up of the electronic states", "method": {"name": "r²SCAN, with Löwdin's projections of the states", "program": "our DFT code", "known_error": "In our tests on 61 crystals, our DFT code and VASP agreed within 0.05 eV on a centre and 1 point on a share nine times in ten, but another choice of orbitals often changes a share by 10 to 60% of itself, and typically moves a centre by 0.1 eV, or by 0.3 for an early metal's d and 0.7 for a metal's p."}, "notes": ["Our DFT code projects the states on free atoms' orbitals, made orthogonal by Löwdin's method, and our own script averages over energy, so counts and shares are approximate.", "A shell's centre is the mean energy of the middle 80% of its filled states, over all its element's atoms, and its marks are the means around their 10% and 90% points. Its count includes its share of the bonds, so a formally empty shell has one too.", "Energies are from the Fermi level, and states are counted down to −12 eV, or −17 for Ga 4s and Ga 4p. A shell may have gaps between its marks, so its centre is a mean and needn't be a level. Weight in a distant band can pull a mark far out, and the centre too.", "Densities of states are of both spins, and are converged to about 5%, except beside narrow peaks and in dips. Those at the Fermi level are averaged over about 0.1 eV, so beside a steep edge they take in its tail.", "The rest of the states lies in shells that aren't named, such as most elements' outer s, or in no orbital, as between the atoms. Most metals' empty p shells aren't projected on, so their neighbours' counts and shares take in part of that weight.", "The empty d shell of Sr is projected on for the shares, and not for the counts.", "The d shell of Sr is wide enough to take in part of the neighbours' states, so its weight at the Fermi level can be too high."], "structure": {"cell": {"a": 4.351, "b": 5.822, "c": 9.54}, "sites": [["Sr", "4i", 0, 0, 0.313], ["Cu", "4g", 0, 0.2163, 0], ["Ga", "2b", 0, 0.5, 0.5]], "relaxed_in": "r²SCAN", "starting_structure": "a calculated one from the Alexandria database"}, "values": {"filled_shells": {"Cu 3d": {"electrons_per_atom": 9.8, "centre_eV": -2.98, "lower_mark_eV": -3.5, "upper_mark_eV": -2.4}, "Ga 4s": {"electrons_per_atom": 1.6, "centre_eV": -6.2, "lower_mark_eV": -7.6, "upper_mark_eV": -1.8}, "Ga 4p": {"electrons_per_atom": 3.3, "centre_eV": -1.94, "lower_mark_eV": -4.4, "upper_mark_eV": -0.2}}, "states_at_the_fermi_level_per_eV_per_atom": 0.59, "mean_states_per_eV_per_atom_in_ranges_from_the_fermi_level": {"−1.5 to 0 eV": 0.5, "−0.3 to 0 eV": 0.56, "0 to 0.3 eV": 0.51, "0 to 1.5 eV": 0.58}, "shares_at_the_fermi_level_percent": {"Sr 4d": 37, "Ga 4p": 36, "Cu 3d": 8, "Ga 4s": 1, "the rest": 18}, "states_at_the_fermi_level_per_eV_per_atom_of_its_element": {"Sr 4d": 0.54, "Cu 3d": 0.12, "Ga 4s": 0.028, "Ga 4p": 1.06}}, "ground_state": {"method": "r²SCAN", "program": "our DFT code", "energy_above_hull_meV_per_atom": 45, "magnetic_order": "none"}, "notes_on_the_results": {"notes": ["Within 1.5 eV of the Fermi level the density of states, per eV and atom and averaged over about 0.1 eV, is highest (0.87) at +1.20 eV. Within 1.5 eV of the Fermi level it is lowest (0.35) at the lower end of that range."]}, "run_times": {"this_property": ["Our DFT code, r²SCAN single point with density of states, 2 runs (5 atoms, 9×9×9 k-mesh, 17×17×17 k-mesh for the density of states): 24 to 25 s each on 16 vCPUs (AMD EPYC).", "Of these, the runs added for the analysis of the shells (methods run: r²SCAN) used 6.7 vCPU-minutes.", "Of these, the runs added for the analysis of the Fermi level (methods run: r²SCAN) used 6.4 vCPU-minutes.", "A calculation may also rest on runs that weren't added for it."]}}